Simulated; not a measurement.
{"material": "amorphous B₆₉Na₂₁Al₁₀ oxide", "family": "silicate glasses and oxynitrides", "design": {"base": "B", "second": "Al", "second_percent": 10, "third": "Na", "third_percent": 21, "fourth": null, "fourth_percent": 0, "nitrogen": 0}, "nominal_atomic_percent": {"Al": 4.37, "B": 30.13, "Na": 9.17, "O": 56.33}, "method": "The learned potential PET-MAD-S 1.6 cooled 6 melts of about 100 atoms (starting temperature 2500 to 2900 K) at 70 to 79 K/ps, with its pressure corrected to DFT's, to 45% of their starting temperature, and then to 300 K in a few ps. r²SCAN+rVV10 then relaxed each glass's atoms and volume at 0 K. Springs kept the hot anions from pairing. So fast a quench leaves more disorder than a real glass has, and the composition may really crystallise or unmix. VASP then calculated the cells in r²SCAN+rVV10 at one k-point, without spin. A cell counts as relaxed if no force is over 0.15 eV/Å. A learned potential proposes how the ions follow a strain or a field, and directions in which it slides are pinned. That can leave one cell's modulus a fifth too high. The moduli are Voigt's averages, an upper bound. Neighbours are counted within 1.32 times the cation's usual distance to its three nearest anions, and their means are over the cations. The mean bond length averages each kind of bond's median. The formation energy is from the elements' crystals and molecules, whose runs had their own cutoff and k-meshes, with no correction. The electrons' responses are plain r²SCAN's. The spectrum is of independent electrons on a finer mesh, with the empty bands raised by HSE06's shift. Tauc's line is fitted where α is 30,000 to 200,000 per cm, and no gap is given where it ends well below the cells' lowest transitions. The index is at 633 nm, from ε∞ in a finite field, with that spectrum's dispersion.", "check_against_measurements": {"summary": "Against measurements on dense films and bulk glasses of oxides and oxynitrides, this method's mean error, and its root-mean-square error in a change, were: density 1% low and 5% (45 cases); Young's modulus 18% low and 21% (29 cases); index 1% high and 3% (34 cases); dielectric constant κ 3% low and 37% (76 cases); Tauc gap 13% low and 23% (31 cases, and 1 with no value). Over amorphous materials of all sorts, they were 1% high and 2% for 50 bond lengths, and 1% high and 13% for 53 coordination numbers. No formation energy or thermal conductivity was compared.", "properties": {"density": {"bar": "met", "least_change_taken_as_resolved": "12%"}, "Young's modulus": {"bar": "missed, with an error in a change of 21% (23% among films), against a bar of 11% and 64% for predicting no change", "least_change_taken_as_resolved": "26%"}, "refractive index": {"bar": "missed, with an error in a change of 4.1% among films, against a bar of 3.5% and 19% for predicting no change", "least_change_taken_as_resolved": "7%"}, "dielectric constant κ": {"bar": "missed, with an error in a change of 37% (45% among films), against a bar of 15% and 90% for predicting no change", "least_change_taken_as_resolved": "57%"}, "Tauc gap": {"bar": "missed, with an error in a change of 23%, against a bar of 9% and 39% for predicting no change", "least_change_taken_as_resolved": "26%"}, "mean bond length": {"bar": "missed, with an error in a change of 2.7% among films, against a bar of 2% and 22% for predicting no change", "least_change_taken_as_resolved": "4%"}, "mean coordination number": {"bar": "missed, with an error in a change of 13% (15% among films), against a bar of 10% and 69% for predicting no change", "least_change_taken_as_resolved": "17%"}}}, "density_g_per_cm3": {"mean": 2.156, "standard_error": 0.039, "cells": 6}, "youngs_modulus_gpa": {"mean": 43.426, "standard_error": 4.436, "cells": 5}, "refractive_index": {"mean": 1.49, "standard_error": 0.01, "cells": 4}, "static_dielectric_constant": {"mean": 5.111, "standard_error": 0.218, "cells": 4}, "tauc_gap_ev": {"mean": 7.134, "standard_error": 0.064, "cells": 4}, "mean_coordination": {"mean": 3.786, "standard_error": 0.053, "cells": 6}, "mean_bond_length_angstrom": {"mean": 1.761, "standard_error": 0.008, "cells": 6}, "formation_energy_ev_per_atom": {"mean": -2.586, "standard_error": 0.01, "cells": 6}, "reuss_lower_bound_on_youngs_modulus_gpa": 35.418, "neighbours": {"Al": {"O": {"number": 4.038, "median_distance_angstrom": 1.749}}, "B": {"O": {"number": 3.122, "median_distance_angstrom": 1.382}}, "Na": {"O": {"number": 5.855, "median_distance_angstrom": 2.431}}, "O": {"Al": {"number": 0.311, "median_distance_angstrom": 1.749}, "B": {"number": 1.672, "median_distance_angstrom": 1.382}, "Na": {"number": 0.953, "median_distance_angstrom": 2.431}}}, "spectrum": {"note": "Near and below the gap it includes the defect states that so fast a quench leaves.", "photon_energy_ev": [6.1, 6.6, 7.1, 7.6, 8.1, 8.6, 9.1, 9.6, 10.1], "epsilon_2": [0.003, 0.019, 0.034, 0.095, 0.238, 0.516, 0.941, 1.576, 2.13]}, "notes_on_the_results": {"remarks": ["Cell 4 gave no elastic constants. They came out unstable, which this method's noise can cause.", "HSE06's highest filled and lowest empty levels at Γ, which may be a defect's, lie 5.96, 5.70, 6.54, 5.91 eV apart in the cells. It puts the six levels on each side of the gap 1.11 eV further apart, on average, than r²SCAN does.", "Tauc's line is fitted to the cells' mean r²SCAN spectrum of independent electrons, raised by that much, where α is 30,000 to 200,000 cm⁻¹. α first reaches 10,000 cm⁻¹ at 7.30 eV and 100,000 cm⁻¹ at 8.50 eV.", "The cells' own indices are 1.480, 1.481, 1.519, 1.477, and those cells' mean density is 2.120 g/cm³."]}, "run_times": ["melt and quench on the learned potential PET-MAD-S 1.6 (with VASP's single points, to correct its pressure), 6 runs (96 to 101 atoms): 5,925 to 7,503 s each on 4 vCPUs (AMD EPYC).", "r²SCAN+rVV10 relaxation in VASP, 6 runs (96 to 101 atoms): 586 to 2,007 s each on 16 vCPUs (AMD EPYC).", "r²SCAN response to a field in VASP, 4 runs (96 to 101 atoms): 1,061 to 1,608 s each on 16 vCPUs (AMD EPYC).", "r²SCAN response to a field in VASP (again, by damped steps, as the Born charges had missed their sum rule), 2 runs (96 to 100 atoms): 815 to 2,052 s each on 16 vCPUs (AMD EPYC, Intel Xeon).", "r²SCAN+rVV10 force constants in VASP, 4 runs (96 to 101 atoms): 894 to 2,038 s each on 16 vCPUs (AMD EPYC).", "r²SCAN+rVV10 elastic constants in VASP, 5 runs (96 to 101 atoms): 1,421 to 2,288 s each on 16 vCPUs (AMD EPYC).", "HSE06 levels in VASP, 4 runs (96 to 101 atoms): 132 to 166 s each on 16 vCPUs (AMD EPYC).", "r²SCAN optical spectrum in VASP, 4 runs (96 to 101 atoms): 435 to 1,201 s each on 16 vCPUs (AMD EPYC).", "r²SCAN+rVV10 elastic constants in VASP, with no result: 1,923 s on 16 vCPUs (AMD EPYC)."]}